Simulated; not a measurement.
{"formula": "Na3CaEu2BiSb2", "space_group": "Amm2", "property": "refractive index and optical absorption", "method": {"name": "r²SCAN+rVV10 by independent particles, moved to HSE06's gap, without excitons, local fields, phonons or spin–orbit coupling", "program": "dft", "known_error": "In our test on PbTe, whose gap spin–orbit coupling nearly closes, this method falsely made it a solar cell of 28% efficiency."}, "notes": ["Spin–orbit coupling, which is left out, may change the gap and this spectrum.", "The onsets share the error of HSE06's gap. In our tests on three rock-salt chalcogenides of divalent europium, HSE06's gap was 1 to 1.5 eV narrower than the measured one, and we have no test on its other compounds.", "The remaining notes are on the crystal's structure and ground state.", "r²SCAN can make the volume of a compound of divalent Eu 5% too small.", "r²SCAN puts europium's filled 4f states too high, so the real gap may be much wider than r²SCAN's.", "The ground state's two gaps alone don't show whether spin–orbit coupling has inverted the bands.", "With spin–orbit coupling a gap in r²SCAN+rVV10 is usually too narrow, unless the bands are inverted, so it needn't be nearer the real one than the gap without.", "r²SCAN+rVV10 can choose the wrong magnetic order, or give one to a crystal that really has none."], "caution": "Some of these results are doubtful; see the notes after them.", "structure": {"cell": {"a": 4.78, "b": 13.905, "c": 8.116}, "sites": [["Na", "2a", 0, 0, 0], ["Na", "4d", 0, 0.1223, 0.3672], ["Ca", "2b", 0.5, 0, 0.6634], ["Eu", "4e", 0.5, 0.2114, 0.032], ["Bi", "2b", 0.5, 0, 0.2476], ["Sb", "4d", 0, 0.1643, 0.7429]], "relaxed_in": "r²SCAN+rVV10", "starting_structure": "a calculated one from the Open Quantum Materials Database"}, "values": {"refractive_index_at_long_wavelengths": 2.99, "electronic_permittivity": 8.98, "refractive_index_at_589_nm": 3.11, "refractive_index_at_589_nm_by_polarisation": {"along a": 2.99, "along b": 3.29, "along c": 3.05}, "birefringence_at_long_wavelengths": 0.263, "birefringence_at_589_nm": 0.298, "abbe_number": null, "onset_of_direct_absorption_at_1_per_μm_eV": 1.14, "onset_above_band_gap_eV": 0.0, "onset_of_direct_absorption_at_10_per_μm_eV": 1.98, "direct_absorption_at_589_nm_per_μm": 12, "efficiency_of_an_ideal_solar_cell_0.5_μm_thick_by_direct_absorption_percent": 33.2}, "ground_state": {"method": "r²SCAN+rVV10", "program": "dft", "energy_above_hull_meV_per_atom": 2, "magnetic_order": "antiferromagnetic", "kind_of_order_is_decided_in_this_method": false}, "notes_on_the_results": {"notes": ["Spin–orbit coupling takes much of r²SCAN+rVV10's gap, so this spectrum, which lacks it, may be far from the real one.", "Every transition is moved up by 0.94 eV, which makes the least direct gap 1.14 eV, as in HSE06. That is also its band gap.", "The transition across r²SCAN+rVV10's least direct gap is weak: its Kane energy 2|p|²/m is 0.48 eV, as a mean over polarisations (1.4 along a, 0.00 along b and 0.00 along c). The first transition at that point whose mean Kane energy is 1 eV or more lies 1.24 eV higher.", "Some polarisation reaches 1 per μm at 1.14 eV, and at 1.61 eV all of them do, a spread of 0.47 eV. By axis, it is first reached at 1.14 eV along a, 1.61 eV along b and 1.24 eV along c.", "Up to 8 eV, the mean ε₂, smoothed by 0.1 eV, has peaks of 3.5 at 1.3 eV, 3.2 at 2.1 eV and 16 at 3.8 eV.", "Light of 589 nm lies above the direct gap, so the index there is the real part of a complex one, which we haven't tested and which can change fast with the wavelength. The mean index doesn't rise from 656 nm to 486, where it is 3.31 and 3.23, so it has no Abbe number.", "The mean indices, the absorption, its onsets and the efficiency are from n and k averaged over the three principal polarisations, whose permittivities are the eigenvalues of the complex tensor. The electronic permittivity is the mean of those eigenvalues in the static limit, and so needn't be the mean index squared. At 589 nm the three polarisations have indices of 2.99, 3.05 and 3.29, and coefficients 4πk/λ of 7.3, 16 and 12 per μm. Where the polarisations differ much, a real film or powder can be far from their mean, depending on its grains' size and orientation.", "Sunlight (AM1.5G) offers 43.1 mA/cm² above the band gap of 1.14 eV, of which a film 500 nm thick on a mirror, with no reflection at its front, absorbs 42.7. With only the radiative loss of a perfect absorber with that gap, a film's efficiency would be 33.2%. That is as uncertain as the absorption near the edge.", "The shift exceeds the gap that it corrects, so the strength of the absorption near the edge is uncertain. Where that absorption is strong, the index is uncertain too, even at long wavelengths. In a magnet one shift for all transitions is crude, and those within an ion's own shell, which colour many such crystals, are missing. With Bi, spin–orbit coupling could lower the edge by anything from almost nothing to about 1.2 eV, and no value from this spectrum is corrected for that. If p, d or f levels of Bi and Sb form a band edge, spin–orbit coupling mixes them, which can brighten a weak or forbidden transition, though not one that parity forbids, and can shrink the spread between polarisations. r²SCAN+rVV10 misplaces the f levels of Eu, so the transitions from or to them are unreliable.", "The remaining notes are on the crystal's structure and ground state.", "The magnetic order is undecided, since the lowest states are too close to rank with confidence.", "The gap depends on the order: in r²SCAN+rVV10 and on the same k-points, another state, with a net moment of 14.0 μB per formula unit, has no gap."]}, "run_times": {"this_property": ["HSE06 single point with band energies (18 atoms, 20 k-points, bands at 6 k-points, spin-polarised): 34 s on 32 vCPUs (AMD EPYC).", "r²SCAN+rVV10 single point with independent-particle optics (18 atoms, 162 k-points, 269 bands, k·p interpolation between the k-points, spin-polarised): 4.5 min on 16 vCPUs (Intel Xeon).", "r²SCAN+rVV10 single point with independent-particle optics (18 atoms, 162 k-points, 1 k-point for the optics, 82 empty bands, spin-polarised): 3.1 min on 16 vCPUs (Intel Xeon).", "Together these used 2.3 vCPU-hours."]}}